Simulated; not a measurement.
{"formula": "CrTa2O5N", "space_group": "C2/m", "property": "altermagnetism and spin splitting", "method": {"name": "r²SCAN+U (U = 1 eV on Cr)", "program": "dft", "known_error": "Its classing of a given order agreed with a second analysis for all 137 antiferromagnets in our tests, so it is as sure as the calculated order and structure."}, "notes": ["These values belong to the calculated collinear order, which may well not be the real one, and another order would have others.", "The values leave out spin–orbit coupling.", "The remaining notes are on the crystal's structure and ground state.", "In our tests on oxides, the gap in r²SCAN with a U missed measured ones by 0.5 eV on average, and was about as often too wide as too narrow.", "r²SCAN+U can choose the wrong magnetic order, or give one to a crystal that really has none."], "values": {"is_altermagnet": false, "largest_spin_moment_within_a_sphere_μB": 2.45}, "structure": {"cell": {"a": 6.678, "b": 6.645, "c": 9.126, "beta": 90.36}, "sites": [["Cr", "2a", 0, 0, 0], ["Cr", "2d", 0, 0.5, 0.5], ["Ta", "4i", 0.0087, 0, 0.3264], ["Ta", "4i", 0.486, 0, 0.1687], ["O", "4g", 0, 0.3062, 0], ["O", "4i", 0.1965, 0, 0.4982], ["O", "4i", 0.1958, 0, 0.8303], ["O", "8j", 0.0037, 0.3045, 0.3341], ["N", "4i", 0.1985, 0, 0.1682]], "relaxed_in": "r²SCAN+U (U = 1 eV on Cr)", "starting_structure": "a calculated one from the Alexandria database"}, "ground_state": {"method": "r²SCAN+U", "program": "dft", "energy_above_hull_meV_per_atom": 53, "magnetic_order": "antiferromagnetic"}, "notes_on_the_results": {"notes": ["In the calculated order, spins are opposed in half of the Cr1–Cr1 pairs at 4.71 Å and in half of the Cr2–Cr2 pairs at 4.71 Å. An element's sites are numbered as they come in the structure. The real crystal's pattern can be another.", "It isn't an altermagnet, since a translation takes one spin's atoms to the other's, which makes the two spins' bands the same at every k-point. None of the orders that were searched is one.", "The remaining notes are on the crystal's structure and ground state.", "Another structure of this formula, one from the Materials Project in space group Pmn2_1, lies 11 meV per atom below the crystal."]}}